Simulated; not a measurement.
{"formula": "NbVMn2", "space_group": "P4/mmm", "property": "relaxed structure and formation energy", "method": {"name": "r²SCAN", "program": "dft", "known_error": "On magnetic metals in our tests, it missed measured formation enthalpies by 0.08 eV per atom and volumes by 2% on average. Its competing phases and elements may have used any of our builds. Put on one zero, their energies agreed within 0.13 meV per atom in nine of ten, but about one magnetic run in fifty ended in another state."}, "notes": ["A learned potential took the relaxation's first steps, and DFT finished it. No distortion of lower symmetry was looked for, except any that an order of spins or orbitals brings, so the crystal may be unstable against one.", "The hull is built from a list of measured and predicted phases of these elements, in the same method. Most of those were relaxed by a learned potential and then loosely by DFT, which in a few left the potential's cell as it was.", "In our tests the cohesive energies of 22 transition metals missed by 0.4 eV per atom on average, and a compound carries its elements' errors in proportion.", "The states at the Fermi level are averaged over about 0.1 eV.", "The formation energy is relative to bcc Nb, bcc V and antiferromagnetic δ-Mn (lower in r²SCAN than its usual form).", "Our list of phases has no other structure of this formula, so none was compared.", "r²SCAN can give a metal moments that are too large, or that the real one lacks, and can choose the wrong order."], "values": {"formation_energy_eV_per_atom": -0.04, "energy_above_hull_meV_per_atom": 85, "cohesive_energy_eV_per_atom": 4.43, "band_gap_eV": 0.0, "states_at_fermi_level_per_eV_per_atom": 0.76, "unenhanced_sommerfeld_coefficient_mJ_per_K2_per_mol_of_atoms": 1.78, "density_g_per_cm3": 7.29, "volume_Å3_per_atom": 14.45, "magnetic_order": "ferrimagnetic", "kind_of_order_is_decided_in_this_method": true, "net_moment_μB_per_formula_unit": 1.42, "dimensions_of_bonding": 3, "is_polar": false, "nearest_neighbours_Å": {"V–Mn": 2.61, "Nb–Mn": 2.71}, "neighbours": {"Nb": "8 Mn at 2.71 Å, 4 Nb at 3.05 Å and 2 V at 3.10 Å", "V": "8 Mn at 2.61 Å, 4 V at 3.05 Å and 2 Nb at 3.10 Å", "Mn": "4 V at 2.61 Å, 4 Nb at 2.71 Å and 5 Mn (1 at 2.94 and 4 at 3.05 Å)"}, "lowest_mixture_of_other_formulas": [{"formula": "VMn", "space_group": "Pm-3m", "share_of_atoms": 0.5, "formation_energy_eV_per_atom": -0.224, "structure_is_from": "the Materials Project"}, {"formula": "NbMn2", "space_group": "Ama2", "share_of_atoms": 0.375, "formation_energy_eV_per_atom": -0.037}, {"formula": "Nb", "share_of_atoms": 0.125}], "energy_above_that_mixture_meV_per_atom": 85}, "structure": {"cell": {"a": 3.052, "c": 6.206}, "sites": [["Nb", "1a", 0, 0, 0], ["V", "1b", 0, 0, 0.5], ["Mn", "2h", 0.5, 0.5, 0.2629]], "relaxed_in": "r²SCAN", "before_relaxation": {"source": "a calculated one from the Alexandria database", "space_group": "P4/mmm", "cell": {"a": 2.975, "c": 5.973}, "sites": [["Nb", "1a", 0, 0, 0], ["V", "1b", 0, 0, 0.5], ["Mn", "2h", 0.5, 0.5, 0.2651]]}}, "run_times": {"relaxation_and_ground_state": ["The learned potential PET-OMat, first guess at the structure, which DFT may not use (4 atoms): 10 s on 4 vCPUs (AMD EPYC).", "r²SCAN single point, 6 runs (spin-polarised): from 6 s (4 atoms, 144 k-points) to 61 s (8 atoms, 256 k-points, light settings) on 4 vCPUs (AMD EPYC), summing to 2.1 min.", "r²SCAN relaxation, 4 runs (4 atoms, spin-polarised): from 9 s (576 k-points, 5 steps) to 22 s (810 k-points, 6 steps) on 4 vCPUs (AMD EPYC), summing to 59 s.", "r²SCAN relaxation, 3 runs (4 atoms): from 10 s (3,872 k-points, 6 steps) to 25 s (3,584 k-points, spin-polarised, 7 steps) on 16 vCPUs (AMD EPYC), summing to 50 s.", "r²SCAN single point, 17 runs (light settings): from 4 s (4 atoms, 512 k-points, spin-polarised) to 12 s (8 atoms, 288 k-points, spin-polarised) on 4 vCPUs (AMD EPYC), summing to 2.1 min.", "r²SCAN single point with band energies (4 atoms, 3,584 k-points, bands at 325 k-points, spin-polarised): 11 s on 16 vCPUs (AMD EPYC).", "Together these used 38 vCPU-minutes."]}}